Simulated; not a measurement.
{"formula": "BaTa2O6", "space_group": "P-31m", "property": "band gap", "method": {"name": "HSE06, without phonons or spin–orbit coupling, but for the values that name the coupling", "program": "dft"}, "notes": ["The change that spin–orbit coupling makes to the gap is from HSE06 made self-consistent with it."], "values": {"band_gap_eV": 5.96, "gap_type": "indirect", "valence_top_at": "Γ", "conduction_bottom_at": "M", "least_direct_gap_eV": 6.14, "least_direct_gap_at": "Γ", "band_gap_with_spin_orbit_eV": 5.92, "least_direct_gap_with_spin_orbit_eV": 6.09}, "measured": ["Measured on BaTa2O6 (orthorhombic): band gap 4.1 eV.", "Measured on BaTa2O6 (tetragonal, P4/mbm): band gap 3.8 eV."], "structure": {"cell": {"a": 5.351, "c": 5.679}, "sites": [["Ba", "1a", 0, 0, 0], ["Ta", "2d", "1/3", "2/3", 0.5], ["O", "6k", 0.3953, 0, 0.303]], "relaxed_in": "r²SCAN", "starting_structure": "a calculated one from the Alexandria database"}, "ground_state": {"method": "r²SCAN", "program": "dft", "energy_above_hull_meV_per_atom": 17, "band_gap_eV": 4.86, "band_gap_with_spin_orbit_eV": 4.81, "magnetic_order": "none"}, "notes_on_the_results": {"notes": ["The remaining notes are on the crystal's structure and ground state.", "The crystal lies 17 meV per atom above another structure of this formula, one built by analogy with a form of BaNb₂O₆, in space group Pbam."], "on_the_method": {"known_error": "In our tests on 35 oxides of early transition metals to which it gave over 4 eV, HSE06's gap was always wider than the measured one, mostly an edge of absorption, by 1.0 eV on average."}}, "run_times": {"this_property": ["HSE06 single point with band energies, 2 runs (9 atoms): 7 s (3×3×3 k-mesh, bands at 1 k-point) and 16 s (4×4×4 k-mesh, bands at 5 k-points) on 16 vCPUs (AMD EPYC).", "HSE06+SOC single point with band energies (9 atoms, 3×3×3 k-mesh, bands at 1 k-point): 38 s on 16 vCPUs (AMD EPYC).", "Together these used 16 vCPU-minutes."]}}